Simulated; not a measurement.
{"formula": "Y5Ga2Sn", "space_group": "I4/mcm", "property": "relaxed structure and formation energy", "method": {"name": "r²SCAN", "program": "dft", "known_error": "On alloys and other crystals with few anions or none in our tests, it missed measured formation enthalpies by 0.05 eV per atom and volumes by 1.5% on average. Its competing phases and elements may have used any of our builds. Put on one zero, their energies agreed within 0.13 meV per atom in nine of ten, but about one magnetic run in fifty ended in another state."}, "notes": ["A learned potential took the relaxation's first steps, and DFT finished it. No distortion of lower symmetry was looked for, except any that an order of spins or orbitals brings, so the crystal may be unstable against one.", "The values with spin–orbit coupling rest on a further run, with no atom moved and the spins started along c. All the others leave it out.", "The hull is built from a list of measured and predicted phases of these elements, in the same method. Most of those were relaxed by a learned potential and then loosely by DFT, which in a few left the potential's cell as it was.", "In our tests the cohesive energies of 22 transition metals missed by 0.4 eV per atom on average, and a compound carries its elements' errors in proportion.", "The states at the Fermi level are averaged over about 0.1 eV.", "A label such as Y1 counts that element's sites, in the structure's order.", "The formation energy is relative to hcp Y (ferromagnetic in r²SCAN, unlike the real metal; the moments lower that metal by about 40 meV per Y atom), α-Ga and grey Sn.", "Our list of phases has no other structure of this formula, so none was compared.", "r²SCAN puts grey tin, the reference for Sn, about 0.1 eV per atom too far below white tin, the metal (against the real difference in Mehl et al., arXiv:2010.07168). So a metal's formation energy can be about 0.1 eV too high for each Sn atom, as our fit to measured intermetallics also finds, with a wide scatter. That changes its energy above the hull only where elemental Sn is a competing phase."], "caution": "Some of these results are doubtful; see the notes after them.", "values": {"formation_energy_eV_per_atom": -0.702, "energy_above_hull_meV_per_atom": 0, "cohesive_energy_eV_per_atom": 4.39, "band_gap_eV": 0.0, "states_at_fermi_level_per_eV_per_atom": 0.62, "unenhanced_sommerfeld_coefficient_mJ_per_K2_per_mol_of_atoms": 1.46, "density_g_per_cm3": 5.46, "volume_Å3_per_atom": 26.72, "magnetic_order": "ferromagnetic", "kind_of_order_is_decided_in_this_method": false, "net_moment_μB_per_formula_unit": 0.76, "formation_energy_with_spin_orbit_eV_per_atom": -0.703, "band_gap_with_spin_orbit_eV": 0.0, "states_at_fermi_level_with_spin_orbit_per_eV_per_atom": 0.62, "dimensions_of_bonding": 3, "is_polar": false, "nearest_neighbours_Å": {"Ga–Ga": 2.89, "Y–Ga": 3.03, "Y–Sn": 3.3}, "neighbours": {"Y1": "4 Ga at 3.09 Å, 2 Sn at 3.45 Å and 8 Y at 3.54 Å", "Y2": "3 Ga (1 at 3.03 and 2 at 3.04 Å), 2 Sn at 3.30 Å and 7 Y at 3.54 to 3.94 Å", "Ga": "1 Ga at 2.89 Å and 8 Y (2 at 3.03, 4 at 3.04 and 2 at 3.09 Å)", "Sn": "10 Y (8 at 3.30 and 2 at 3.45 Å)"}, "lowest_mixture_of_other_formulas": [{"formula": "Y3Ga2", "space_group": "I4/mcm", "share_of_atoms": 0.625, "formation_energy_eV_per_atom": -0.653, "structure_is_from": "the Materials Project"}, {"formula": "Y5Sn3", "space_group": "P6_3/mcm", "share_of_atoms": 0.333, "formation_energy_eV_per_atom": -0.866, "structure_is_from": "the Materials Project"}, {"formula": "Y", "share_of_atoms": 0.042}], "energy_above_that_mixture_meV_per_atom": -5}, "structure": {"cell": {"a": 7.867, "c": 13.812}, "sites": [["Y", "4c", 0, 0, 0], ["Y", "16l", 0.163, 0.663, 0.1428], ["Ga", "8h", 0.3701, 0.8701, 0], ["Sn", "4a", 0, 0, 0.25]], "relaxed_in": "r²SCAN", "before_relaxation": {"source": "a calculated one from the Open Quantum Materials Database", "space_group": "I4/mcm", "cell": {"a": 7.862, "c": 13.843}, "sites": [["Y", "4c", 0, 0, 0], ["Y", "16l", 0.1628, 0.6628, 0.1439], ["Ga", "8h", 0.3701, 0.8701, 0], ["Sn", "4a", 0, 0, 0.25]]}}, "notes_on_the_results": {"notes": ["The relaxed crystal is itself among the listed phases, one from OQMD.", "The magnetic order is undecided, since the lowest states are too close to rank with confidence. DFT often gives a metal weak moments that the real one lacks, so this one's may not be real."]}, "run_times": {"relaxation_and_ground_state": ["The learned potential PET-MAD, first guess at the structure, which DFT may not use (16 atoms): 12 s on 4 vCPUs (AMD EPYC).", "r²SCAN single point, 7 runs (16 atoms): from 15 s (75 k-points, light settings) to 53 s (75 k-points, spin-polarised, light settings) on 4 vCPUs, summing to 4.3 min.", "r²SCAN single point, 5 runs (16 atoms, spin-polarised): from 15 s to 48 s (both of those: 75 k-points, light settings) on 16 vCPUs (AMD EPYC), summing to 2.7 min.", "r²SCAN relaxation, 2 runs (16 atoms, 5×5×5 k-mesh): 8 s (3 steps) and 47 s (spin-polarised, 6 steps) on 16 vCPUs (AMD EPYC).", "r²SCAN single point with band energies (16 atoms, 200 k-points, bands at 70 k-points, spin-polarised): 48 s on 16 vCPUs (AMD EPYC).", "r²SCAN single point with density of states (16 atoms, 75 k-points, 600-point k-mesh for the density of states, spin-polarised): 18 s on 16 vCPUs (AMD EPYC).", "r²SCAN+SOC single point with density of states (16 atoms, 75 k-points, 600-point k-mesh for the density of states): 94 s on 16 vCPUs (AMD EPYC).", "Together these used 2.0 vCPU-hours."]}}